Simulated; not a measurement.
{"formula": "Cs3PtH5", "space_group": "P4/mbm", "property": "band gap", "method": {"name": "HSE06, without phonons or spin–orbit coupling, but for the values that name the coupling", "program": "dft", "known_error": "In our tests on nine compounds of Pd, Pt or Ir without moments, none an oxide, fluoride or chloride, HSE06 missed the measured gap by 0.3 eV on average, either way."}, "notes": ["The change that spin–orbit coupling makes to the gap is from HSE06 made self-consistent with it."], "values": {"band_gap_eV": 3.05, "gap_type": "indirect", "valence_top_at": "Z", "conduction_bottom_at": "M", "least_direct_gap_eV": 3.65, "least_direct_gap_at": "Z", "band_gap_with_spin_orbit_eV": 3.03, "least_direct_gap_with_spin_orbit_eV": 3.61}, "structure": {"cell": {"a": 8.142, "c": 6.247}, "sites": [["Cs", "2a", 0, 0, 0], ["Cs", "4h", 0.1842, 0.6842, 0.5], ["Pt", "2d", 0, 0.5, 0], ["H", "2b", 0, 0, 0.5], ["H", "8k", 0.3974, 0.8974, 0.1844]], "relaxed_in": "r²SCAN", "starting_structure": "a calculated one from the Materials Project"}, "ground_state": {"method": "r²SCAN", "program": "dft", "energy_above_hull_meV_per_atom": 3, "band_gap_eV": 2.44, "band_gap_with_spin_orbit_eV": 2.42, "magnetic_order": "none"}, "run_times": {"this_property": ["HSE06 single point with band energies (18 atoms, 36 k-points, bands at 3 k-points): 1.8 min on 16 vCPUs (Intel Xeon).", "HSE06 single point (18 atoms, 8 k-points): 26 s on 16 vCPUs (AMD EPYC).", "HSE06+SOC single point (18 atoms, 8 k-points): 3.5 min on 16 vCPUs (Intel Xeon).", "Together these used 92 vCPU-minutes."]}}